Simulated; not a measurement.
{"formula": "BiInTe2", "space_group": "R3m", "property": "surface energy and work function", "of": {"face": "(1 0 -1 1)", "terminations": ["half a plane of Bi, with Te at 1.56 Å beneath it as cut", "half a plane of Bi, with In at 0.65 Å beneath it as cut"]}, "method": {"name": "r²SCAN+rVV10 on a slab", "program": "dft", "known_error": "In our r²SCAN tests, work functions were 0.2 eV too low on average and up to 0.7 (37 faces of 16 crystals), and five elements' mean surface energies within 21% of measurement; compounds' are untested."}, "notes": ["The surface stress is rough: in our test on one face of a metal, it went from 0.8 to 1.9 N/m with the mesh and the thickness.", "The cut leaves half of one plane on each side, and a face that ends in a whole plane can have very different values.", "The cut breaks 8.3 Bi–Te (3.12 to 3.19 Å) and 5.5 In–Te (3.24 to 3.49 Å) bonds per nm², for the two new faces together.", "The slab's two sides differ, so its energy and stress are their means, and any pair of numbers is in the order of the terminations.", "The slab is bare and stoichiometric. A learned potential (PET-OMat) chose its cut and starting positions, from which r²SCAN+rVV10 relaxed it, with its middle held. A reconstruction may have been missed, and no other thickness was tried.", "The values leave out spin–orbit coupling."], "caution": "The crystal's structure or ground state is in some doubt; see the notes after the results.", "values": {"mean_surface_energy_J_per_m2": 0.44, "work_function_eV": [4.22, 3.6], "mean_tensile_surface_stress_averaged_over_directions_N_per_m": 0.4, "outer_atoms_move_out_from_slab_middle_A": [{"Bi": -0.42}, {"Bi": -0.39}]}, "structure": {"cell": {"a": 4.412, "c": 24.324}, "sites": [["Bi", "3a", 0, 0, 0], ["In", "3a", 0, 0, 0.1724], ["Te", "3a", 0, 0, 0.4075], ["Te", "3a", 0, 0, 0.5879]], "relaxed_in": "r²SCAN+rVV10", "starting_structure": "a calculated one from the Alexandria database", "slab": {"atoms": 32, "thickness_A": 15.1, "surface_cell": {"a": 8.5, "b": 8.82, "gamma": 75.0}}}, "ground_state": {"method": "r²SCAN+rVV10", "program": "dft", "energy_above_hull_meV_per_atom": 90, "magnetic_order": "none"}, "notes_on_the_results": {"notes": ["The slab has a gap of 0.18 eV, at whose middle the Fermi level is taken.", "Another cut of this face gives 0.44 J/m², as the mean of its two sides.", "The remaining notes are on the crystal's structure and ground state.", "Another structure of this formula, one built by analogy with a form of TlBiTe₂, in space group R-3m, lies 45 meV per atom below the crystal.", "The ground state's bands, in r²SCAN+rVV10, touch or overlap only slightly, and that functional can close a real gap."]}, "run_times": {"this_property": ["The learned potential PET-OMat, first guess at the structure, which DFT may not use (4 atoms): 9 s on 4 vCPUs (AMD EPYC).", "The learned potential PET-OMat, screening and relaxations of candidate slabs, 3 runs (at most 112 atoms): from 43 s (1 face) to 2.4 min (12 faces) on 16 vCPUs (AMD EPYC), summing to 3.9 min.", "r²SCAN+rVV10 relaxation in a fixed cell, 5 runs (cell with vacuum): from 36 s (16 atoms, 45 k-points, 5 steps) to 2.2 min (32 atoms, 25 k-points, 6 steps) on 16 vCPUs (AMD EPYC), summing to 6.5 min.", "r²SCAN+rVV10 single point, 8 runs: from 31 s (8 atoms, 832 k-points) to 95 s (32 atoms, 52 k-points, cell with vacuum) on 16 vCPUs (AMD EPYC), summing to 6.8 min.", "r²SCAN+rVV10 single point, 2 runs (4 atoms, 1,638 k-points): 97 s to 1.7 min each on 4 vCPUs (AMD EPYC).", "r²SCAN+rVV10 single point with band energies, 4 runs (cell with vacuum): from 48 s (16 atoms, 104 k-points, bands at 26 k-points) to 2.5 min (32 atoms, 49 k-points, bands at 20 k-points) on 16 vCPUs (AMD EPYC), summing to 5.7 min.", "Together these used 6.3 vCPU-hours.", "These runs were for 5 cuts of its faces together."]}}